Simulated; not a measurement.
{"formula": "AgBiF4", "space_group": "P4/mmm", "property": "point defect", "of": {"defect": "V on Bi's site"}, "method": {"name": "r²SCAN supercell at one k-point, searched from several starting structures in PBEsol, relaxed in VASP, given its energies by single points in our DFT code, corrected for its size, and set against HSE06's band edges", "program": "VASP 6.6.1 for the supercells' structures, with our DFT code for their energies, our DFT code for the band edges and the permittivity, and pydefect 0.10.1 for the correction", "known_error": "Twenty-nine levels of Ti to Cu, nearly all in tetrahedral semiconductors, were 0.2 eV from measured ones on average, but both in gaps of over 3.5 eV were 0.8 too high; formation energies were 0.5 eV off for Schottky and Frenkel pairs, nearly all in halides, and a like calculation of neutral oxygen vacancies was 0.8 eV off. All those tests but the oxygen vacancies' had VASP's energies for the supercells, and not our DFT code's. The cells weren't relaxed again in our DFT code, which would usually change the energies only slightly. A capture's relaxation and emission peak are more sensitive to that."}, "notes": ["Charges from +3 to 0 were calculated, in a supercell of 48 atoms whose images lie 9.8 Å apart. There, at one mean-value k-point, away from Γ, VASP relaxed 19 defect structures with PBEsol, and then, with r²SCAN, the best at each charge that the defect held. A relaxation stops, often at its first step in the second functional, once it is predicted to gain under 4 meV more in the first or 8 meV in the second, and that gain is counted. One that runs out of steps may have up to 50 meV left. The size correction (after Kumagai and Oba) uses a static permittivity of 9 to 75 by axis.", "The remaining notes are on the crystal's structure and ground state.", "r²SCAN puts Cu's and Ag's filled d levels too high, so such a compound's gap is typically 1 to 2 eV too narrow, and can close.", "With spin–orbit coupling a gap in r²SCAN is usually too narrow, so it needn't be nearer the real one than the gap without."], "structure": {"cell": {"a": 3.957, "c": 5.816}, "sites": [["Ag", "1a", 0, 0, 0], ["Bi", "1d", 0.5, 0.5, 0.5], ["F", "4i", 0, 0.5, 0.2734]], "relaxed_in": "r²SCAN", "starting_structure": "a calculated one, made by putting other elements into a structure from the Materials Project or the Crystallography Open Database and relaxing it with the learned potential PET-OMat"}, "values": {"host_band_gap_eV": 3.81, "stable_charges": [2, 1, 0], "further_charges_may_be_stable": true, "transition_levels": [{"charges": "+2/+1", "above_valence_band_eV": 1.16, "below_conduction_band_eV": 2.65}, {"charges": "+1/0", "above_valence_band_eV": 2.22, "below_conduction_band_eV": 1.59}], "formation_energy_with_fermi_level_at_valence_band_top_eV": {"+3": null, "+2": -1.94, "+1": -0.78, "0": 1.44}, "formation_energy_with_fermi_level_in_mid_gap_eV": 1.13, "growth_for_these_energies": {"favours_the_defect": "most", "chemical_potentials_from_elements_at_0_K_eV": {"V": -8.08, "Bi": -4.47}, "in_equilibrium_with": ["the phases into which the crystal would decompose, in its place", "solid AgF from our own calculations", "solid AgBi₄F₁₃ (structure by analogy)", "solid Ag₅F₄ from our own calculations", "solid AgVF₆ from Alexandria"]}, "unpaired_electrons": {"+2": 0, "+1": 1, "0": 2}, "capture_of_a_carrier": {"charge_before": 0, "captures": "hole", "zero_phonon_line_eV": 2.22, "relaxation_energy_eV": null, "mean_phonon_energy_meV": null, "huang_rhys_factor": null, "classical_barrier_to_nonradiative_capture_eV": null, "emission_peak_if_radiative_eV": null, "emission_width_at_300_K_eV": null}}, "ground_state": {"method": "r²SCAN", "program": "our DFT code", "energy_above_hull_meV_per_atom": 19, "magnetic_order": "none"}, "notes_on_the_results": {"notes": ["Aligned by the mean electrostatic potential, HSE06's valence-band top lies 1.08 eV below r²SCAN's, and its conduction-band bottom 0.45 eV above r²SCAN's, whose gap is 2.28 eV with the supercell's settings. These values leave out spin–orbit coupling, which narrows the ground state's gap by 0.49 eV. Unless it is said below, a deep level stays put while those edges move, so its depth changes by that edge's shift.", "The formation energies and levels are from single points in our DFT code with r²SCAN, at the same k-point, on the structures that VASP relaxed: the perfect cell's and the defect's at charges of +3, +2, +1 and 0. The elements' energies are our DFT code's too, as the chemical potentials are. The structures, the spins, the orbitals that decide which states count and the relaxation that follows a capture are VASP's. So are r²SCAN's own gap and band edges above, and the energy by which the perfect crystal traps a carrier, which therefore compares only roughly with the energies here.", "At a charge of +2, it has 6 F at 1.79 to 1.88 Å, where Bi had 8 F at 2.38 Å (of which 2 F are now 3.39 Å away), and lies 0.4 Å off the site, and 6 F atoms have moved 0.7 to 0.8 Å off their sites. At a charge of +1, with one unpaired electron and 88% of the atoms' spin on one V, it has 6 F at 1.80 to 1.98 Å, where Bi had 8 F at 2.38 Å (of which 2 F are now 3.42 Å away), and lies 0.3 Å off the site, and 6 F atoms have moved 0.7 to 0.8 Å off their sites. At a charge of 0, with two unpaired electrons and 98% of the atoms' spin on one V, it has 6 F at 1.93 to 2.07 Å, where Bi had 8 F at 2.38 Å (of which 2 F are now 3.34 Å away), and lies 0.3 Å off the site, and 4 F atoms have moved 0.7 to 0.8 Å off their sites.", "These energies put the crystal 19 meV per atom above its competing phases of other formulas, which is within the functional's error, so it is taken as level with them, which narrows the chemical potentials' range or fixes them.", "At a charge of 0 the defect can capture a hole from the valence-band top, which frees 2.22 eV. The energy that the atoms then give to phonons is uncertain, since before they move the captured carrier may lie partly in a band, so it isn't given, and nor is what follows from it. Any error in HSE06's gap passes into these energies. Transitions within V's own d or f shells weren't calculated. The hole is taken from its band's edge, though by this method it first traps itself in this crystal, by 1.46 eV, which would lower the zero-phonon line by as much.", "At a charge of +3 and +2 at least one starting structure didn't settle, or rearranged the whole cell, and is left out. Where V has a partly filled d or f shell, its levels are less sure, since r²SCAN misplaces such a shell. No run was made at a negative charge, since the search stops where PBEsol shows no level of the defect's own for more electrons, so such a state isn't ruled out.", "F₂ is taken as no richer than at 1000 K and 1 bar, and all else is at 0 K. With the Fermi level near enough to the valence-band top its energy may be below zero, and if so it would form until it had pushed the Fermi level back.", "At a charge of +3, where it isn't stable, the last carriers may be the band's own, which only so small a cell holds near the defect. By this method, the last hole at a charge of +2 is bound hardly more deeply, if at all, than one that traps itself in the perfect crystal, which gains 1.46 eV with its self-interaction avoided. So it may belong or pass to the host, and that charge may not be stable. Only the nearest neighbours are listed, so longer bonds may be left out. In such a compound of Bi, HSE06's gap may be too wide as well as too narrow, and the levels' depths err with it. The edges' error also passes into the formation energies of charged states, and of those with a shallow or localised carrier.", "At one or more charges, the potentials at the distant atoms, on which the correction for the supercell's size is aligned, disagree among themselves. So that correction is unusually uncertain there, and the values that it's likeliest to spoil aren't given."]}, "run_times": {"this_property": ["Our DFT code, r²SCAN single point, 7 runs: from 4 s (6 atoms, 96 k-points) to 96 s (48 atoms, 1 k-point, spin-polarised, charged cell) on 4 vCPUs, summing to 5.6 min.", "Our DFT code, HSE06 single point with band energies (6 atoms, 108 k-points, bands at 2 k-points): 16 s on 16 vCPUs (Intel Xeon).", "Our DFT code, r²SCAN single point with band energies (6 atoms, 216 k-points, bands at 4 k-points): 4 s on 4 vCPUs (AMD EPYC).", "Our DFT code, r²SCAN DFPT Γ-point phonons, permittivity and Born charges with their ground state (6 atoms, 150 k-points, further k-points of its own for the field's response): 51 s on 4 vCPUs (Intel Xeon).", "pydefect, finite-size charge corrections, 17 runs: 1 to 4 s each on 4 vCPUs, summing to 39 s.", "Its runs, timed or not, include those on the perfect crystal, and any on an element, but not those behind its hull of competing phases."]}}